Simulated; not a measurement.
{"formula": "Fe2CuGe2", "space_group": "Pmma", "property": "Bader charges", "method": {"name": "r²SCAN, with Bader's analysis of the density", "program": "our DFT code", "known_error": "In our tests on over 100 crystals, our DFT code's and VASP's mean charges of an element differed by 0.01 e in the median, and by about 0.3 e at most, in perchlorates, where our DFT code's match a calculation with all the electrons."}, "notes": ["Sites are numbered by element in the order of the structure's list, and are given only where an element's atoms differ by 0.05 e or more.", "A Bader charge is not an oxidation state: in a salt it's usually smaller, and in an alloy it also counts how the atoms share the space.", "Our own script averages the atoms' charges, and gives any maximum of the density on a bond between two like atoms of a non-metal or metalloid to those atoms.", "Electrons between the atoms, as in an electride, count as an atom's unless the density has a maximum there.", "The remaining notes are on the crystal's structure and ground state.", "r²SCAN puts the magnetic metals Cr, Fe and Co too low in energy beside many of their compounds, so one that has been made can seem unstable, most of all where that element is among its competing phases.", "r²SCAN can give a metal moments that are too large, or that the real one lacks, and can choose the wrong order."], "caution": "The crystal's structure or ground state is in some doubt; see the notes after the results.", "structure": {"cell": {"a": 4.918, "b": 3.97, "c": 6.92}, "sites": [["Fe", "2a", 0, 0, 0], ["Fe", "2e", 0.25, 0, 0.3447], ["Cu", "2d", 0, 0.5, 0.5], ["Ge", "2e", 0.25, 0, 0.6913], ["Ge", "2f", 0.25, 0.5, 0.1356]], "relaxed_in": "r²SCAN", "starting_structure": "a measured one from the Crystallography Open Database"}, "values": {"mean_charges_e": {"Fe": 0.2, "Cu": -0.04, "Ge": -0.18}, "charges_of_unlike_sites_e": {"Fe1": 0.17, "Fe2": 0.23, "Ge1": -0.22, "Ge2": -0.14}, "mean_basin_volumes_Å3": {"Fe": 11.2, "Cu": 12.1, "Ge": 16.6}}, "ground_state": {"method": "r²SCAN", "program": "our DFT code", "energy_above_hull_meV_per_atom": 52, "magnetic_order": "antiferromagnetic"}, "notes_on_the_results": {"notes": ["The remaining notes are on the crystal's structure and ground state.", "Against the structure on which the magnetic orders were first compared, the lowest one's relaxation strains the crystal by up to 2.6% and shifts atoms by up to 0.12 Å."]}, "run_times": {"this_property": ["Our DFT code, r²SCAN single point with Bader charges (20 atoms, 320 k-points, spin-polarised): 58 s on 16 vCPUs (AMD EPYC)."]}}